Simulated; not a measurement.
{"formula": "PdGe", "space_group": "Pnma", "property": "relaxed structure and ground state", "method": {"name": "PBE0", "program": "dft", "in_general": "The crystal is relaxed with density functional theory in a plane-wave PAW code, using PBE0, a hybrid functional with a quarter of exact exchange, with spin. DFT starts from a learned potential's guess (PET-MAD or PET-OMat) where that lies near the starting structure, and from the starting structure too where the guess goes far. A few collinear magnetic orders are tried wherever a moment survives, and the relaxation keeps the starting symmetry unless such an order lowers it. All this is at 0 K, for perfectly ordered crystals, without zero-point energy, spin–orbit coupling, a Hubbard U or long-range dispersion forces. Here r²SCAN relaxes each crystal first and searches its magnetic orders. PBE0 then relaxes it again on a coarser k-mesh, and its energy is corrected to the usual mesh by the change that r²SCAN shows between the two. In HSE06, where we tested it, that leaves an error of about 2 meV per atom in an insulator, and up to 20 in a metal. Where both functionals give a crystal no moments and a gap of over 0.15 eV, and r²SCAN shows that the coarser mesh displaces its structure, that is corrected in the same way."}, "notes": ["PBE0 began from r²SCAN's result, and ran on a coarser k-mesh. Its energy is corrected to the usual mesh by the change that r²SCAN shows between the two, which in a metal leaves it uncertain by 5 to 20 meV per atom."], "structure": {"cell": {"a": 5.759, "b": 3.563, "c": 6.228}, "sites": [["Pd", "4c", 0.0041, 0.25, 0.1892], ["Ge", "4c", 0.1842, 0.25, 0.5792]], "relaxed_in": "PBE0", "starting_structure": "a measured one from the Crystallography Open Database", "before_relaxation": {"space_group": "Pnma", "cell": {"a": 5.782, "b": 3.481, "c": 6.259}, "sites": [["Pd", "4c", 0.005, 0.25, 0.188], ["Ge", "4c", 0.19, 0.25, 0.575]]}}, "values": {"volume_Å3_per_atom": 15.97, "density_g_per_cm3": 9.31, "formation_energy_eV_per_atom": -0.551, "band_gap_eV": 0.0, "magnetic_order": "none"}, "measured": ["Measured at an unlisted temperature: a = 5.782 Å, b = 3.481 Å and c = 6.259 Å (Zeitschrift für Metallkunde 41, 358, 1950; COD 1541126). The relaxed volume is 1.4% larger. In the measured cell, the relaxed fractional coordinates put every atom within 0.05 Å of its measured place."], "notes_on_the_results": {"notes": ["Relaxed PdGe: space group Pnma, 8 atoms in the primitive cell, 15.97 Å³ per atom, 9.31 g/cm³", "Neighbours: Pd has 6 Ge at 2.49 to 2.64 Å and 4 Pd (2 at 2.95 and 2 at 2.98 Å). Ge has 6 Pd at 2.49 to 2.64 Å and 2 Ge at 2.94 Å.", "Formation energy: −0.551 eV per atom, from fcc Pd (space group Fm-3m, ferromagnetic in the lowest state that our search found in PBE0, unlike the real metal) and Ge (space group Fd-3m).", "Magnetism: no moments. No lower state with moments came from a search in r²SCAN, or from a start with high spins in PBE0.", "r²SCAN had relaxed the crystal to 16.14 Å³ per atom.", "Band gap (PBE0): none, so it is a metal."]}, "run_times": {"this_calculation": ["r²SCAN single point, 7 runs (8 atoms): from 7 s (108 k-points) to 37 s (672 k-points) on 4 vCPUs, summing to 2.4 min.", "r²SCAN relaxation, 2 runs (8 atoms, 5 steps): 9 s (320 k-points) and 11 s (672 k-points) on 16 vCPUs (AMD EPYC).", "PBE0 single point, 3 runs (8 atoms, 108 k-points): from 47 s to 2.0 min (spin-polarised) on 16 vCPUs, summing to 4.0 min.", "PBE0 relaxation (8 atoms, 108 k-points, 4 steps): 2.8 min on 16 vCPUs (AMD EPYC).", "Together these used 2.1 vCPU-hours."]}}